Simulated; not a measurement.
{"formula": "K6HgF8", "space_group": "R-3", "property": "electric field gradients and quadrupole couplings", "method": {"name": "r²SCAN", "program": "dft", "known_error": "These runs use's own PAW data, which differ from the ground state's."}, "notes": ["The gradients are for atoms at rest. Vzz is the tensor's principal value of largest size. A coupling is the size of eQVzz/h, for the isotope's tabulated quadrupole moment Q (Stone, IAEA, INDC(NDS)-0833, 2021). A site's number counts its element's sites in the structure's order.", "Spin–orbit coupling is left out, which can move the gradients at and beside Hg. In our tests it moved some heavy elements' by next to nothing, and Bi's in Bi₂Se₃ by over half.", "We haven't compared a gradient at Hg with measurement, so the known error doesn't cover it.", "The remaining notes are on the crystal's structure and ground state.", "The gap of a halide in r²SCAN is typically 25 to 35% too narrow, by our tests."], "values": {"sites": {"K": {"Vzz_1e21_V_per_m2": 1.12, "asymmetry": 0.49, "isotope": "39K", "quadrupole_coupling_size_MHz": 1.64, "highest_NQR_line_MHz": 0.85}, "Hg": {"Vzz_1e21_V_per_m2": -1.17, "asymmetry": 0.0, "Vzz_axis": "along c", "isotope": "201Hg", "quadrupole_coupling_size_MHz": 11.0, "highest_NQR_line_MHz": 5.49}, "F1": {"Vzz_1e21_V_per_m2": 0.77, "asymmetry": 0.0}, "F2": {"Vzz_1e21_V_per_m2": 6.83, "asymmetry": 0.1}}}, "structure": {"cell": {"a": 7.698, "c": 15.709}, "sites": [["K", "18f", 0.0182, 0.4072, 0.9174], ["Hg", "3a", 0, 0, 0], ["F", "6c", 0, 0, 0.3395], ["F", "18f", 0.01, 0.2522, 0.0846]], "relaxed_in": "r²SCAN", "starting_structure": "a calculated one from the Alexandria database"}, "ground_state": {"method": "r²SCAN", "program": "dft", "energy_above_hull_meV_per_atom": 36, "magnetic_order": "none"}, "run_times": {"this_property": ["r²SCAN single point with electric field gradients (15 atoms, 162 k-points): 26 s on 4 vCPUs (Intel Xeon)."]}}